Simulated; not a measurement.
{"formula": "Ca3RhIn", "space_group": "Fmmm", "property": "optical response and colour of a metal", "method": {"name": "r²SCAN", "program": "dft", "known_error": "In our tests on 21 metals, its reflectance near 633 nm missed the measured one by 4 percentage points in the median, but by 19 to 28 in copper, TiN and AuAl₂, and in an earlier test by 38 in VN."}, "notes": ["The spectrum is that of independent particles, without local fields or spin–orbit coupling. The free electrons' damping isn't calculated, but taken as 0.1 eV. The transitions between bands are smeared by 0.1 eV, and their lifetimes, which would smooth peaks and dips, are left out.", "A reflectance is a flat surface's at normal incidence, and the colour is that of its mirror reflection in daylight. They and ε are means over polarisations. The film is free-standing and has that mean ε, and the sunlight is AM1.5G. The sphere is far smaller than the wavelength, and a value for a range is a mean over photon energy.", "The lowest plasmon is taken as the first energy at which ε₁ rises through zero with an ε₂ under 2, or under 5 if that zero is sharp. The strongest peak of energy loss can lie far higher. Over 8 eV ε₁ often grazes zero, so the plasmon can be many eV wide, and another zero could have counted. Its energy hasn't been tested against measurement."], "values": {"unscreened_plasma_energy_of_free_electrons_eV": 3.82, "least_unscreened_plasma_energy_over_polarisations_eV": 2.86, "polarisation_of_plasmon_and_onset": "along a", "lowest_plasmon_eV": 10.07, "interband_onset_eV": null, "reflectance_percent": {"450 nm": 49, "550 nm": 58, "633 nm": 62, "650 nm": 62}, "permittivity_at_633_nm": {"ε1": -7.4, "ε2": 13}, "interband_ε2": {"0.5 eV": 47, "0.75 eV": 30, "1 eV": 25, "1.25 eV": 23, "1.5 eV": 18, "2 eV": 12, "3 eV": 5.8, "5 eV": 5.2}, "plasmonic_quality_−ε1/ε2_at_633_nm": 0.59, "colour_CIELAB": {"L*": 81, "a*": 0, "b*": 8, "C*": 8}, "sunlight_absorbed_by_an_opaque_piece_percent": 39, "daylight_through_a_10_nm_film_percent": 39, "width_of_hyperbolic_range_eV": 0.0, "absorption_of_a_small_sphere_in_water_um2_per_um3": {"400 to 700 nm": 32, "700 to 1350 nm": 6.2}, "mean_interband_ε2_from_800_to_2500_nm": 27}, "structure": {"cell": {"a": 6.666, "b": 9.874, "c": 16.383}, "sites": [["Ca", "8i", 0, 0, 0.2019], ["Ca", "16m", 0, 0.196, 0.39], ["Rh", "8f", 0.25, 0.25, 0.25], ["In", "8g", 0.2097, 0, 0]], "relaxed_in": "r²SCAN", "starting_structure": "a calculated one from the Alexandria database"}, "ground_state": {"method": "r²SCAN", "program": "dft", "energy_above_hull_meV_per_atom": 45, "magnetic_order": "none"}, "notes_on_the_results": {"notes": ["The free electrons' plasma energy is 3.82 eV (5.2 along a, 2.9 along b and 2.9 along c). The plasmon is given for light polarised along a, where the crystal conducts best. With the transitions between bands, the lowest plasmon lies at 10.07 eV, where that polarisation's ε₁ rises through zero and ε₂, with the free electrons' part, is 0.58.", "For light polarised along a, the ε₂ of the transitions between bands is already over 1 at 0.3 eV, the lowest energy that is looked at, so no onset is given. A clear window, in which it stays under 1 just above the plasmon, is looked for only where the plasmon lies under 5 eV.", "At 633 nm, by axis, ε is −10 + 9.6i along a, −6.5 + 16i along b and −5.7 + 13i along c. Depending on the polarisation, it reflects 69% along a, 59% along b and 57% along c, a contrast of 12 points.", "The absorption of a small sphere of it in water has no strong, clear peak between 0.5 and 5 eV, but rises to 86 μm² per μm³ by 5 eV. The sphere's plasmon needs ε₁ near −3.5 and a small ε₂.", "From 3.08 eV to 3.50 eV, ε₁ is negative for one polarisation and positive for another, and that is the widest of several such stretches. But to count as hyperbolic it has to be larger in size than ε₂ in both, and no such range is 0.05 eV wide. Within that stretch it comes nearest at 3.28 eV, where ε is −2.7 + 4.6i along a, −1.9 + 6.6i along b and 1.9 + 6.8i along c."]}, "run_times": {"this_property": ["r²SCAN single point with independent-particle optics (10 atoms, 240 k-points, 120-point k-mesh for the optics, 175 bands, k·p interpolation between the k-points): 2.2 min on 4 vCPUs (AMD EPYC)."]}}